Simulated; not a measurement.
{"formula": "Na6AuBr8", "space_group": "I4/mmm", "property": "band gap", "method": {"name": "HSE06, without phonons or spin–orbit coupling, but for the values that name the coupling", "program": "dft", "known_error": "We have no test on such magnets, and in our tests on 44 magnetic insulators of 3d metals HSE06 missed the measured gap by 0.7 eV on average."}, "notes": ["Whether the gap is direct is judged in the zone of the magnetic cell, which is twice as large as the crystal's primitive cell and folds its bands.", "That is with the moments along c, and is only an estimate, since a magnet's band edges may be other states in the two methods.", "The remaining notes are on the crystal's structure and ground state.", "r²SCAN+rVV10 can choose the wrong magnetic order, or give one to a crystal that really has none."], "values": {"band_gap_eV": 1.45, "gap_type": "indirect, but nearly direct", "least_direct_gap_eV": 1.48, "band_gap_with_spin_orbit_eV": 1.44, "sizes_of_the_largest_moments_within_atomic_spheres_μB": {"Au": 0.41, "Br": 0.11}}, "structure": {"cell": {"a": 8.216, "c": 11.886}, "sites": [["Na", "4c", 0, 0.5, 0], ["Na", "8f", 0.25, 0.25, 0.25], ["Au", "2a", 0, 0, 0], ["Br", "4d", 0, 0.5, 0.25], ["Br", "4e", 0, 0, 0.2785], ["Br", "8h", 0.2245, 0.2245, 0]], "relaxed_in": "r²SCAN+rVV10", "starting_structure": "a calculated one from the Alexandria database"}, "ground_state": {"method": "r²SCAN+rVV10", "program": "dft", "energy_above_hull_meV_per_atom": 39, "band_gap_eV": 0.67, "band_gap_with_spin_orbit_eV": 0.66, "magnetic_order": "antiferromagnetic"}, "notes_on_the_results": {"notes": ["The gap with spin–orbit coupling is HSE06's, less the 0.01 eV that the coupling takes from the gap in r²SCAN+rVV10 on this structure.", "The remaining notes are on the crystal's structure and ground state.", "The crystal's relaxation began in space group Fm-3m with 15 atoms in the primitive cell, and didn't keep that symmetry."]}, "run_times": {"this_property": ["HSE06 single point with band energies (30 atoms, 8 k-points, bands at 5 k-points, spin-polarised): 64 s on 32 vCPUs (Intel Xeon)."]}}